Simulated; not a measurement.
{"formula": "MnAu8Zn6", "space_group": "R-3", "property": "magnetic ground state among collinear orders", "method": {"name": "r²SCAN", "program": "dft", "known_error": "On metals of V to Ni other than oxides and halides in our tests, it told rightly whether a magnet has a net moment or is an antiferromagnet in 82 of 96, made strong magnets' net moments 14% too large on average, and gave moments to 13 of 22 that have no magnetic order. Its competing phases and elements may have used any of our builds. Put on one zero, their energies agreed within 0.13 meV per atom in nine of ten, but about one magnetic run in fifty ended in another state."}, "notes": ["The moments are spins alone, and a site's is that within a sphere whose radius is about 0.4 of its atom's shortest bond.", "The values with spin–orbit coupling rest on a further run, with no atom moved and the spins started along c. All the others leave it out.", "Plain r²SCAN's moments in the antiferromagnetic metals that we tested were about right where the measured ones are large, but 1 to 2 μB too high where those are about 2 μB or less. Plain r²SCAN also gives moments, small or large, to many metals that have no magnetic order."], "caution": "Some of these results are doubtful; see the notes after them.", "values": {"magnetic_order": "antiferromagnetic", "kind_of_order_is_decided_in_this_method": true, "net_moment_μB_per_formula_unit": 0.0, "site_moments_μB": {"Mn": [4.27, -4.27]}, "with_spin_orbit": {"sizes_of_spin_moments_μB": {"Mn": 4.27}}, "without_it_on_the_same_k_points": {"sizes_of_spin_moments_μB": {"Mn": 4.28}}, "list_of_orders": [{"order": "spins opposed in 2/3 of the Mn–Mn pairs at 6.88 Å", "energy_meV_per_magnetic_atom": -11.4}, {"order": "the ground state's order (spins opposed in all of the Mn–Mn pairs at 6.88 Å)", "energy_meV_per_magnetic_atom": -3.7}, {"order": "parallel spins", "energy_meV_per_magnetic_atom": 0}, {"order": "spins opposed in 1/3 of the Mn–Mn pairs at 6.88 Å", "energy_meV_per_magnetic_atom": 1.0}]}, "structure": {"cell": {"a": 7.589, "c": 15.845}, "sites": [["Mn", "3a", 0, 0, 0], ["Au", "6c", 0, 0, 0.201], ["Au", "18f", -0.002, 0.3714, 0.2264], ["Zn", "18f", 0.0201, 0.7014, 0.2801]], "relaxed_in": "r²SCAN", "starting_structure": "a calculated one from the Alexandria database"}, "ground_state": {"method": "r²SCAN", "program": "dft", "energy_above_hull_meV_per_atom": 75}, "notes_on_the_results": {"notes": ["By their coarse meshes of k-points, the list's energies can be several meV off.", "Spins are opposed in all of the Mn–Mn pairs at 6.86 Å and in none at 7.59 Å. The spins form alternating (001) layers, 5.3 Å apart. With its spins parallel, the net moment is 4.30 μB per formula unit, which counts the spin outside the spheres too.", "This is the lowest state found from four collinear starts. The list's distances and energies, per Mn, are from rougher runs with fewer k-points, on the structure relaxed from parallel spins. With the two compared states relaxed and with the full k-points, this state lies 14.5 meV per Mn below parallel spins. The order that is lowest in the list ends 0.7 meV per Mn above this one."]}}